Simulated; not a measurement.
{"fragment": "Ni(Me-amd)", "formula": "NiC4H9N2", "covered_by": "Al*, 12 in the cell, or 12.8 a nm²", "abbreviations": {"Me-amd": "N,N'-dimethylacetamidinate, C4H9N2"}, "face": "NiAl(110)", "about": "Part of a network of reactions for the thermal atomic layer deposition of NiAl on itself. The slab was cut from the crystal at rev-vdW-DF2's lattice (a = 2.881 Å), and is 6.2 Å thick, with its lowest 50% of atoms held and Al and Ni outermost. In rev-vdW-DF2 it had the lowest surface energy of 8 endings of 5 low-index faces that aren't polar, each in its smallest cell, at chemical potentials midway between those of the film's equilibria with its two neighbouring solids. In rev-vdW-DF2's tests of this slab with Cl, CO and an adatom, a finer k-mesh than the energies' moved an energy of adsorption by up to 0.02 eV (1.2%), a wider cell (where the site was the same) by 0.01 eV (1.1%), and more held layers by 0.04 eV (2.9%), where the percentages are of those energies' mean size.", "method": "Plane-wave PAW DFT in our DFT code. rev-vdW-DF2 made the structures and vibrations, from starts that learned potentials proposed, and r²SCAN+rVV10, optB88-vdW and RPBE are single points on those structures. optB88-vdW is close kin to rev-vdW-DF2, so their agreement shows little. RPBE has no dispersion, so it binds large fragments too weakly, to the slab and to each other. A star marks what is adsorbed. Energies are electronic, with no zero-point energy unless they say so. PET-MAD ran with D3 dispersion. The slab is Al32Ni32, with its lowest 32 atoms held, in a cell of 0.94 nm² by 27.5 Å, with a dipole correction. Its k-mesh is 2×2 shifted for structures and 3×3 for energies, which are extrapolated from a Gaussian smearing of 0.2 eV. Each energy had a search for lower electronic states. rev-vdW-DF2's also tested for a magnet, and the other methods have spin only where it found one. In a bond or a structure the slab's atoms are marked (s) and the layer's (l), and z is from the slab's highest atom under the layer alone. Atoms count as bonded within 1.22 times the sum of their covalent radii plus 0.1 Å, and hollows of different stacking aren't told apart. Wavenumbers are with the slab held still, so by the reduced mass the stretch of a bond to one of its atoms is too low, by up to about half where that atom is much the lighter. The layer is held still too, so the stretch of a heavy atom's bond to one of its light atoms can be several times too low. The layer serves as the surface. Its atoms stay near their places in the lowest arrangement found in which all touch the slab, and none of the slab's moves by over about 1.8 Å. Each energy is taken against that layer alone. Whatever the equation names is added to the whole layer. Whether such a layer would form, or last at a process's temperature, isn't tested here.", "the_layer_alone_in_rev-vdW-DF2": {"copies_by_their_bonds": {"Al to 2 Al and 2 Ni": 8, "Al to 2 Al": 4}, "contacts_of_bonding_length_between_copies": {"Al–Al": 24}}, "known_errors": ["Against 9 binding energies of H, O and small molecules on Ru, Rh and Ir, derived from measurements, the mean absolute error was 0.33 eV (29% of the mean size) in rev-vdW-DF2, 0.49 (43%) in r²SCAN+rVV10, 0.33 (29%) in optB88-vdW and 0.29 (25%) in RPBE. In rev-vdW-DF2, all of them were too strong. RPBE's error is mostly that of NH₃ and two alkanes, which it binds too weakly or not at all. In rev-vdW-DF2, 7 differences between them of over 0.2 eV (0.61 on average) were 25% off, and 100% had the right sign. So rev-vdW-DF2 missed our pass mark (0.2 eV and 25%, with differences under 50% off and 85% right in sign). Trends between faces are barely tested. No measured case had a halogen, a precursor or a large ligand, or was on Mo or a compound.", "In all 26 whole reactions that were checked against tabulated enthalpies (of metal halides, carbonyls and RuO₄), all four methods put the way from the gaseous precursor to the film too far uphill, by a mean 1.6 to 1.9 eV a molecule (47% to 57% of the mean size). Their spread doesn't show this error, and how it's shared among the steps is unknown.", "That check is of clean faces. Among spectators only two values were checked, water's binding among O on Ru and CO's barrier to burning among O on Rh (with 0.44 of a layer, against the measured 0.5), and the mean absolute error was 0.18 eV (20% of the mean size) in rev-vdW-DF2, 0.33 (37%) in r²SCAN+rVV10, 0.18 (21%) in optB88-vdW and 0.27 (30%) in RPBE. These are too few for a pass.", "A lower arrangement may exist. A fragment that is no step's reactant has seldom had such a start.", "Of 161 random states and tops on covered faces, a search twice as long from another seed found one lower by over 0.1 eV for 29 (18%), by 1.12 eV at most, and only a higher one for 25. It found one for 1 of the 2 that had none.", "In 14 random cases with no spin in the narrower cells, VASP's r²SCAN+rVV10 gave the saddles' heights over their two ends within 0.008 eV of this program's on average (1.0% of their mean size), and 0.04 eV at worst."], "search": "The learned potential PET-MAD relaxed 112 starts, and then 96 changes to the lowest. Another learned potential relaxed the lowest again, with more starts. DFT relaxed 3 of the proposed structures.", "reaction": "Ni(solid) + 4 CH4(g) + 2 NH3(g) → Ni(Me-amd)* + 6.5 H2(g)", "its_energy_eV": {"covered": {"rev-vdW-DF2": 2.14, "r²SCAN+rVV10": 2.64, "optB88-vdW": 2.0, "RPBE": 3.58, "range": "1.58 eV, 61% of their mean size (0.64 eV without RPBE)", "signs": "agree"}, "clean": {"rev-vdW-DF2": 3.91, "r²SCAN+rVV10": 4.58, "optB88-vdW": 3.68, "RPBE": 5.55}}, "rise_from_the_clean_face_eV": {"rev-vdW-DF2": -1.77, "r²SCAN+rVV10": -1.95, "optB88-vdW": -1.68, "RPBE": -1.97, "range": "0.29 eV, 16% of their mean size (0.27 eV without RPBE)", "signs": "agree"}, "in_rev-vdW-DF2": {"bonded": "Ni to 6 Al; N to 1 Al", "bonded_on_the_clean_face": "Ni to 2 Al and 2 Ni; N to 1 Al", "bonds_to_the_slab_Å": {"Ni1–Al(l)": [2.49, 2.5, 2.51, 2.58, 2.58], "Ni1–Al(s)": [2.92], "N6–Al(l)": [1.88]}, "own_bonds_Å": {"C2–N6": 1.46, "N6–C7": 1.35, "C7–C8": 1.51, "Ni1–N12": 2.02, "C7–N12": 1.33, "N12–C13": 1.46}, "bader_charge_e": -1.67, "bader_charges_e": {"Ni1": -0.94, "C2": 0.34, "N6": -1.39, "C7": 1.02, "C8": 0.01, "N12": -1.1, "C13": 0.33}, "work_function_eV": {"the_layer_alone": 4.4, "with_it": 3.34}, "structure_Å": "Ni1 0.00 0.00 2.69; C2 -1.88 -2.88 5.84; H3 -2.52 -3.52 5.20; H4 -1.16 -3.54 6.35; H5 -2.54 -2.43 6.60; N6 -1.24 -1.89 4.99; C7 -0.48 -0.89 5.51; C8 -0.24 -0.87 7.00; H9 -0.47 -1.83 7.46; H10 -0.86 -0.10 7.49; H11 0.81 -0.63 7.21; N12 0.04 0.03 4.71; C13 0.79 1.11 5.35; H14 0.39 1.39 6.33; H15 1.86 0.86 5.45; H16 0.72 2.01 4.72; Al(s) -0.70 -0.99 0.04; Al(l) -0.84 2.34 2.02; Al(l) -1.43 -2.02 3.12; Al(l) -2.37 0.18 1.94; Al(l) 2.49 -0.02 2.03; Al(l) 0.95 -2.18 1.93"}, "run_times": ["a search for a fragment's layers with the learned potential PET-MAD (84 atoms): 852 s on 16 vCPUs (AMD EPYC).", "anneals by molecular dynamics, and relaxations with a learned potential, and not DFT (76 atoms): 113 s on one shared H100.", "relaxations with a learned potential, and not DFT, 2 runs (76 to 92 atoms): 1 to 25 s each on one shared H100.", "rev-vdW-DF2 relaxation of a slab in our DFT code, 8 runs (76 to 92 atoms): 21 to 243 s each on 16 vCPUs (AMD EPYC, Intel Xeon).", "rev-vdW-DF2 single point on a slab in our DFT code, with a search for lower electronic states, 4 runs (76 to 92 atoms): 25 to 753 s each on 16 vCPUs (AMD EPYC, Intel Xeon).", "a search for a fragment's poses with the learned potential PET-MAD (92 atoms): 1,194 s on 16 vCPUs (AMD EPYC).", "r²SCAN+rVV10 single point on a slab in our DFT code, with a search for lower electronic states, 2 runs (76 to 92 atoms): 127 to 409 s each on 16 vCPUs (Intel Xeon).", "optB88-vdW single point on a slab in our DFT code, with a search for lower electronic states, 2 runs (76 to 92 atoms): 31 to 36 s each on 16 vCPUs (AMD EPYC).", "RPBE single point on a slab in our DFT code, with a search for lower electronic states, 2 runs (76 to 92 atoms): 27 to 37 s each on 16 vCPUs (AMD EPYC).", "rev-vdW-DF2 force constants of an adsorbate by finite differences in our DFT code, 3 runs (92 atoms): 788 to 1,345 s each on 16 vCPUs (Intel Xeon)."]}